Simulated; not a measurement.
{"formula": "La3TcO7", "space_group": "Cmcm", "property": "electric field gradients and quadrupole couplings", "method": {"name": "r²SCAN", "program": "dft", "known_error": "In our tests on 74 crystals, none a known magnet or with a U, 83 quadrupole couplings lay typically 10% from the measured ones, but small ones can be far off, and in four salts with nearly degenerate d orbitals Fe's Mössbauer splittings were mostly 1.6 to 3 times too large."}, "notes": ["The gradients are for atoms at rest. Vzz is the tensor's principal value of largest size. A coupling is the size of eQVzz/h, for the isotope's tabulated quadrupole moment Q (Stone, IAEA, INDC(NDS)-0833, 2021). A site's number counts its element's sites in the structure's order.", "The gradients are those of the magnetic state, whose order, uneven filling of the orbitals or slight distortion can give a site a gradient or an asymmetry that the structure's symmetry forbids. Where it makes a site's atoms differ, the largest is given. An NQR line leaves out the hyperfine field of that order, which would split it.", "The remaining notes are on the crystal's structure and ground state.", "r²SCAN can choose the wrong magnetic order, or give one to a crystal that really has none."], "caution": "Some of these results are doubtful; see the notes after them.", "structure": {"cell": {"a": 11.15, "b": 7.433, "c": 7.728}, "sites": [["La", "4a", 0, 0, 0], ["La", "8g", 0.2189, 0.3148, 0.25], ["Tc", "4b", 0, 0.5, 0], ["O", "4c", 0, 0.4247, 0.25], ["O", "8g", 0.1299, 0.0295, 0.25], ["O", "16h", 0.1232, 0.3181, 0.5393]], "relaxed_in": "r²SCAN", "starting_structure": "a guess, made by putting other elements into another crystal's structure, and relaxing or resizing it with learned potentials"}, "values": {"sites": {"La1": {"Vzz_1e21_V_per_m2": -21.6, "asymmetry": 0.93, "Vzz_axis": "at 37° to its shortest bond (to O)", "isotope": "139La", "quadrupole_coupling_size_MHz": 108, "highest_NQR_line_MHz": 20.9}, "La2": {"Vzz_1e21_V_per_m2": -21.3, "asymmetry": 0.59, "Vzz_axis": "towards a neighbouring O", "isotope": "139La", "quadrupole_coupling_size_MHz": 106, "highest_NQR_line_MHz": 21.9}, "Tc": {"Vzz_1e21_V_per_m2": -8.55, "asymmetry": 0.11, "isotope": "99Tc", "quadrupole_coupling_size_MHz": 26.7, "highest_NQR_line_MHz": 4.44}, "O1": {"Vzz_1e21_V_per_m2": 7.35, "asymmetry": 0.18, "isotope": "17O", "quadrupole_coupling_size_MHz": 4.55, "highest_NQR_line_MHz": 1.36}, "O2": {"Vzz_1e21_V_per_m2": 1.38, "asymmetry": 0.94, "isotope": "17O", "quadrupole_coupling_size_MHz": 0.852, "highest_NQR_line_MHz": 0.228}, "O3": {"Vzz_1e21_V_per_m2": -3.86, "asymmetry": 0.51, "isotope": "17O", "quadrupole_coupling_size_MHz": 2.39, "highest_NQR_line_MHz": 0.685}}}, "ground_state": {"method": "r²SCAN", "program": "dft", "energy_above_hull_meV_per_atom": 6, "magnetic_order": "antiferromagnetic"}, "notes_on_the_results": {"notes": ["Where the asymmetry is near 1, Vzz's sign and axis say little.", "The remaining notes are on the crystal's structure and ground state.", "Without a U, the gap in r²SCAN of a compound with moments on an open d shell can be several times too narrow."]}, "run_times": {"this_property": ["r²SCAN single point with electric field gradients (22 atoms, 192 k-points, spin-polarised): 1.8 min on 16 vCPUs (Intel Xeon)."]}}